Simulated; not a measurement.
{"formula": "La2Be2GeO7", "space_group": "P-42_1m", "property": "band gap", "method": {"name": "HSE06, without phonons or spin–orbit coupling, but for the values that name the coupling", "program": "dft"}, "structure": {"cell": {"a": 7.682, "c": 4.959}, "sites": [["La", "4e", 0.1608, 0.6608, 0.498], ["Be", "4e", 0.3672, 0.8672, 0.0372], ["Ge", "2a", 0, 0, 0], ["O", "2c", 0, 0.5, 0.8357], ["O", "4e", 0.3577, 0.8577, 0.7191], ["O", "8f", 0.077, 0.1735, 0.803]], "relaxed_in": "r²SCAN", "starting_structure": "a measured one from the Crystallography Open Database"}, "values": {"band_gap_eV": 5.95, "gap_type": "direct", "valence_top_at": "Γ", "conduction_bottom_at": "Γ", "least_direct_gap_eV": 5.95, "band_gap_with_spin_orbit_eV": 5.94}, "ground_state": {"method": "r²SCAN", "program": "dft", "energy_above_hull_meV_per_atom": 0, "band_gap_eV": 4.91, "magnetic_order": "none"}, "notes_on_the_results": {"notes": ["The gap with spin–orbit coupling is HSE06's, less the 0.01 eV that the coupling takes from the gap in r²SCAN on this structure."], "on_the_method": {"known_error": "In our tests on crystals other than halides to which it gave 4 to 6 eV, HSE06 missed 14 measured band gaps by 0.4 eV on average, nearly always too narrow, and 28 edges of absorption by as much, either way."}}, "run_times": {"this_property": ["HSE06 single point with band energies (24 atoms, 16 k-points, bands at 1 k-point): 29 s on 16 vCPUs (AMD EPYC).", "r²SCAN+SOC single point with band energies (24 atoms, 45 k-points, with a search for the band edges over many further k-points): 76 s on 16 vCPUs (AMD EPYC).", "Together these used 28 vCPU-minutes.", "Of these, the runs added for a study of the band edges with spin–orbit coupling (methods run: r²SCAN+SOC) used 20 vCPU-minutes.", "A calculation may also rest on runs that weren't added for it."]}}